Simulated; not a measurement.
{"formula": "Pd15Sn4Te", "space_group": "P4/mmm", "property": "Mössbauer parameters", "of": {"nucleus": "119Sn"}, "method": {"name": "r²SCAN", "program": "dft", "known_error": "In our tests its isomer shifts missed 27 measured ones by 0.12 mm/s on average, and its splittings were typically a quarter off, and too large for tin(II)."}, "notes": ["The parameters are for atoms at rest. Velocities are for the γ ray of 23.87 keV. The splitting has the sign of eQVzz, for the excited level's tabulated quadrupole moment Q of −132 mb (Stone, IAEA, INDC(NDS)-0833, 2021). A site's number counts its element's sites in the structure's order.", "The isomer shift is against CaSnO₃ or SnO₂, from the density at the nucleus by a straight line that is fitted to the measured shifts of 27 sites. How well it ranks similar crystals hasn't been tested.", "Spin–orbit coupling is left out, which can move the gradients at and beside Sn and Te. In our tests it moved some heavy elements' by next to nothing, and Bi's in Bi₂Se₃ by over half."], "caution": "Some of these results are doubtful; see the notes after them.", "structure": {"cell": {"a": 4.018, "c": 20.038}, "sites": [["Pd", "1a", 0, 0, 0], ["Pd", "2e", 0, 0.5, 0.5], ["Pd", "2g", 0, 0, 0.2009], ["Pd", "2g", 0, 0, 0.4002], ["Pd", "4i", 0, 0.5, 0.1032], ["Pd", "4i", 0, 0.5, 0.3008], ["Sn", "2h", 0.5, 0.5, 0.2029], ["Sn", "2h", 0.5, 0.5, 0.4011], ["Te", "1c", 0.5, 0.5, 0]], "relaxed_in": "r²SCAN", "starting_structure": "a calculated one from the Alexandria database"}, "values": {"sites": {"Sn1": {"isomer_shift_mm_per_s": 1.67, "quadrupole_splitting_mm_per_s": 0.09, "Vzz_1e21_V_per_m2": -1.06, "asymmetry": 0, "Vzz_axis": "along c"}, "Sn2": {"isomer_shift_mm_per_s": 1.7, "quadrupole_splitting_mm_per_s": 0.02}}, "mean_isomer_shift_mm_per_s": 1.69}, "ground_state": {"method": "r²SCAN", "program": "dft", "energy_above_hull_meV_per_atom": 23, "magnetic_order": "none"}, "notes_on_the_results": {"notes": ["At Sn1, a coarser mesh of k-points changes the quadrupole splitting by 0.01 mm/s.", "At Sn2, a coarser mesh of k-points changes the quadrupole splitting by 0.01 mm/s.", "So its gradient, in 10²¹ V/m², isn't given as a value: Vzz = −0.24 along c and η = 0.", "By Löwdin's projections, Sn1's valence shell holds 1.42 s and 2.47 p electrons, of which the p orbital along the axis of Vzz holds 0.83 electrons, and the two across it 0.82 each on average; Sn2's valence shell holds 1.43 s and 2.47 p electrons, of which the p orbital along the axis of Vzz holds 0.83 electrons, and the two across it 0.82 each on average. These counts move charge from anions to cations, so they compare only between sites with like neighbours, and to about 0.03 electron. In our tests an imbalance of under 0.2 electron followed the gradient poorly. In a few test crystals an s electron was worth about +3.6 mm/s of shift, and a p electron −0.4."]}, "run_times": {"this_property": ["r²SCAN single point with electric field gradients, 2 runs (20 atoms): 36 s (576 k-points) and 37 s (288 k-points) on 16 vCPUs (Intel Xeon).", "r²SCAN single point (20 atoms, 676 k-points): 43 s on 16 vCPUs (AMD EPYC).", "Together these used 31 vCPU-minutes."]}}